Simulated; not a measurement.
{"formula": "Bi5O7I", "space_group": "Ibca", "property": "spin–orbit splittings at the band edges", "method": {"name": "r²SCAN with spin–orbit coupling", "program": "dft", "known_error": "In our tests on 11 semiconductors with no atom heavier than tellurium, r²SCAN's split-off energies were typically 5% under the measured ones (in Carrier and Wei, arXiv:cond-mat/0403409), while its gaps are usually too narrow, and its spin splittings have had only one test against measurement (Sakano et al., arXiv:1205.3005)."}, "notes": ["The bands, and so the gap, were made self-consistent with spin–orbit coupling, with no atom moved.", "The crystal has an inversion, which with time reversal keeps every level twofold, so no band's spins are split.", "Coordinates of k are in the reciprocal axes of the conventional cell.", "The remaining notes are on the crystal's structure and ground state.", "Without spin–orbit coupling, a wide gap in r²SCAN+rVV10 of an oxide of Bi is typically within about 10% of the measured edge of absorption.", "With spin–orbit coupling a gap in r²SCAN+rVV10 is usually too narrow, so it needn't be nearer the real one than the gap without."], "caution": "The crystal's structure or ground state is in some doubt; see the notes after the results.", "values": {"r²SCAN_gap_without_the_coupling_eV": 3.19, "r²SCAN_gap_with_the_coupling_eV": 2.56, "valence_top_at": "near k = (0.35, 0.02, 0)", "conduction_bottom_at": "Γ", "valence_spin_splitting_meV": 0, "valence_spin_splitting_coefficient_α_eV_Å": 0, "conduction_spin_splitting_meV": 0, "conduction_spin_splitting_coefficient_α_eV_Å": 0}, "measured": ["Measured: band gap 2.59 eV (orthorhombic, powder, UV-Vis diffuse reflectance)."], "structure": {"cell": {"a": 5.338, "b": 16.272, "c": 22.918}, "sites": [["Bi", "8e", 0, 0.25, 0.2001], ["Bi", "16f", 0.0285, 0.0737, 0.3112], ["Bi", "16f", 0.032, 0.081, 0.56], ["O", "8c", 0.2387, 0, 0.25], ["O", "16f", 0.0687, 0.064, 0.6511], ["O", "16f", 0.0891, 0.0426, 0.4484], ["O", "16f", 0.2238, 0.1702, 0.2548], ["I", "8e", 0, 0.25, 0.4131]], "relaxed_in": "r²SCAN+rVV10", "starting_structure": "a measured one from the Crystallography Open Database"}, "ground_state": {"method": "r²SCAN+rVV10", "program": "dft", "energy_above_hull_meV_per_atom": 0, "magnetic_order": "none"}, "notes_on_the_results": {"notes": ["Without the coupling, the conduction edge at Γ has three levels within 211 meV. With it, the second pair of levels there lies 366 meV higher than the first, and the third 441 meV higher. The closest fit to one threefold level has a split-off energy of 377 meV. That doesn't count as a value, since without the coupling another level lies only 257 meV beyond them, and may be among those pairs.", "Without the coupling, the valence edge isn't a threefold level that lies clear of the other bands, so it gets no split-off energy.", "The remaining notes are on the crystal's structure and ground state.", "The ground state's band edges weren't searched for again with spin–orbit coupling, so its gap with that may be too wide."]}, "run_times": {"this_property": ["r²SCAN single point, 2 runs (52 atoms): 19 s (12 k-points) and 5.5 min (48 k-points) on 4 vCPUs (AMD EPYC).", "r²SCAN single point with band energies (52 atoms, 12 k-points, bands at 49 k-points): 4 s on one H100 GPU.", "r²SCAN single point with band energies (52 atoms, 12 k-points, bands at 36 k-points): 39 s on 16 vCPUs (AMD EPYC).", "r²SCAN single point with band energies (52 atoms, 12 k-points, bands at 25 k-points): 76 s on 4 vCPUs (AMD EPYC 9R45).", "r²SCAN+SOC single point with band energies (52 atoms, 12 k-points, with a search for the band edges over many further k-points): 2.1 min on 16 vCPUs (Intel Xeon).", "Together these used 72 vCPU-minutes and 4 s of an H100."]}}